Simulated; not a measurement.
{"material": "amorphous SiO₂/largely crystalline HfO₂ with an oxide layer of 75% Gd and 25% Zr", "family": "dipole layers between amorphous silica and largely crystalline hafnia", "design": {"dopant": "Zr", "codopant": "Gd", "share": 75}, "added_cations_1e14_per_cm2": {"Gd": 5.44, "Zr": 1.81}, "method": "Learned potentials made this structure. NEP89 quenched the two films, and PET-MAD relaxed them, and then, with every mass set to 25 u, melted the middle of the stack at 5000 K, held it at 3200 K for 4.5 ps, cooled it to 1400 K in 9 ps and then to 100 K, and relaxed it. r²SCAN in VASP at 420 eV (PAW, Γ point, dipole correction) then relaxed it for up to 12 steps, towards 0.12 eV/Å. Atoms tagged 0 stayed where the potentials put them, and those tagged 2 moved as one body. A threshold shift is the vacuum step of a blank, which is the same stack with a layer of HfO₂, less this stack's. The learned potential is poor for open 4f shells, so it melted Y in place of Gd, and only the DFT relaxation tells the two apart. There Gd is trivalent, with its 4f electrons held in the core, so their levels are left out of the gap. Our DFT code has no PAW file of Eu, Gd or Yb with 4f in the core, so VASP calculated these cells. The undoped ones are our DFT code's.", "check_against_measurements": "This method missed its check: for six elements, differences between mean shifts were 0.32 V off, where 0.25 was allowed and predicting no change gives 0.44. That supports a large change's direction, and not its size. The other quantities are unchecked. Measured with Gd alone, in other stacks: about −0.35 V from a cap of unknown dose, though +0.11 V without the gate's silicon overlayer (Caraveo-Frescas et al., Applied Physics Letters, 2012). No measured shift was compared for Zr.", "limits": "There is no silicon channel, gate metal or fixed charge, and the layer was put at the interface by hand. The potentials have no explicit long-range electrostatics. PET-MAD's energies favour large dipoles more than r²SCAN's do, so it probably exaggerates differences between layers. The slab's free faces can set its gap. The melt's height is fixed by an assumed volume for each oxide, which the added thickness mostly repeats.", "note": "This is one small glass. Its step scatters from glass to glass by 0.6 to 1.2 V, depending on the layer, so only the mean of many is a prediction. A state's shares are of its weight inside VASP's PAW spheres, and another division would give other shares.", "zero_of_the_shifts": "The blank only adds HfO₂ to HfO₂, which should shift nothing, yet its vacuum step lies 0.26 ± 0.05 V from that of the stack with no layer, for an unknown cause. So the zero of these shifts is unsure by about that much, and those from the blank were mostly more negative than the measured ones. This layer's mean shift is negative from the blank and positive from the stack with no layer, so the calculation doesn't show which way it moves a threshold.", "threshold_shift_of_all_cells_V": {"mean": -0.244, "standard_error": 0.07, "cells": 128, "mean_from_the_stack_with_no_layer": 0.021}, "r2SCAN": {"vacuum_step_hafnia_less_silica_eV": -2.176, "slab_gap_eV": 3.848, "highest_filled_state_shares": {"O": 0.91, "Si": 0.01, "Hf": 0.01, "Gd": 0.07, "Zr": 0.0}, "lowest_empty_state_shares": {"O": 0.14, "Si": 0.0, "Hf": 0.85, "Gd": 0.0, "Zr": 0.01}, "threshold_shift_V": 0.474, "largest_force_left_eV_per_angstrom": 0.273, "dopants": {"Gd": {"effective_coordination_number": 5.33, "oxygen_bond_angstrom": 2.266, "share_of_its_oxygens_on_Si": 0.29, "share_of_its_oxygens_on_Hf": 0.62}, "Zr": {"effective_coordination_number": 4.96, "oxygen_bond_angstrom": 2.063, "share_of_its_oxygens_on_Si": 0.09, "share_of_its_oxygens_on_Hf": 0.82}}, "Si_O_Si_bridges": 43, "oxygens_on_one_Si": 10, "O_O_bonds": 0}, "structure_from_the_learned_potentials": {"cell_angstrom": [10.5, 10.5, 29.0], "elements": "O O O O O Si Si Si Si O Si Si O O O O O O O O Si Si O O Si Si O O O O Si O O Si Si O O Si O O Si Si Si Si O Si O O O O O O Si Si O O O Si O O O O O Si O O O O O Si O O Hf O Hf Hf Hf Hf O O O O O O O O O O O Hf O O O O O O O O O O O O O O Hf Hf Hf O O O O O Hf Hf Hf O O O O O Hf Hf Hf Hf Hf Hf O Hf O Hf Hf O O O O O Hf Hf O O Hf O O O Gd O Gd O O Zr O O O O O O Gd O O Zr O Gd Gd O Gd", "tags": "011010011110010011100101011000111100001111111011100001110000000000111001221111211121211221222121121212211212212121211212122122221122111121222112111111111111111111111", "positions_angstrom": [[1.5, 6.109, 8.585], [8.707, 1.116, 11.936], [0.291, 9.737, 11.745], [9.453, 1.032, 5.258], [0.451, 7.361, 13.082], [4.208, 8.184, 6.264], [9.647, 2.476, 6.053], [0.872, 8.191, 11.717], [0.202, 6.292, 14.313], [3.69, 6.052, 9.918], [7.976, 4.758, 9.464], [3.072, 6.487, 8.452], [7.533, 4.379, 7.955], [8.11, 3.387, 10.366], [8.498, 3.562, 5.64], [2.8, 2.696, 7.578], [2.034, 1.528, 9.804], [6.909, 2.856, 12.675], [3.95, 1.661, 11.362], [9.347, 2.106, 7.616], [7.524, 4.675, 6.368], [7.621, 2.221, 11.405], [7.769, 8.031, 7.697], [3.563, 7.233, 13.993], [6.704, 9.218, 7.727], [0.027, 6.664, 8.954], [5.96, 9.056, 9.15], [3.265, 4.152, 5.493], [8.193, 6.123, 5.984], [9.105, 8.671, 5.457], [2.417, 2.302, 11.198], [1.628, 10.195, 16.266], [9.528, 0.597, 9.678], [3.992, 4.522, 10.408], [9.963, 10.041, 5.77], [0.976, 9.902, 5.25], [5.645, 8.907, 6.542], [2.952, 1.328, 8.442], [4.814, 3.322, 9.581], [1.421, 2.35, 12.494], [6.083, 5.856, 11.545], [3.912, 8.026, 12.609], [9.392, 10.339, 11.106], [0.996, 3.182, 13.903], [9.399, 5.562, 9.394], [2.338, 2.895, 6.021], [4.739, 3.024, 15.802], [5.17, 7.254, 11.727], [6.759, 5.694, 10.065], [3.351, 7.867, 7.617], [0.69, 3.065, 5.889], [9.98, 10.101, 7.392], [4.397, 5.188, 6.131], [4.966, 1.746, 10.039], [6.44, 1.288, 10.578], [7.3, 5.81, 12.543], [5.934, 4.643, 5.928], [2.359, 10.478, 5.866], [3.961, 5.355, 7.7], [3.424, 9.337, 5.444], [2.252, 0.192, 7.498], [2.692, 1.472, 5.271], [4.458, 0.77, 8.706], [8.807, 7.499, 6.59], [10.143, 7.243, 7.453], [4.354, 6.725, 5.517], [0.328, 7.561, 10.303], [4.913, 4.73, 11.742], [2.581, 3.885, 10.85], [9.003, 0.622, 8.174], [7.481, 0.161, 7.744], [2.523, 8.213, 11.745], [4.053, 5.04, 23.321], [5.203, 3.288, 23.746], [8.255, 8.704, 19.605], [8.007, 4.966, 19.594], [0.597, 6.644, 17.863], [8.861, 1.668, 15.896], [10.453, 3.298, 23.75], [7.624, 3.379, 16.042], [4.29, 8.766, 17.921], [1.646, 3.251, 20.153], [2.761, 3.296, 23.696], [1.476, 1.699, 18.068], [5.524, 5.04, 21.932], [6.861, 3.277, 19.982], [7.41, 6.833, 20.098], [5.523, 8.541, 21.929], [10.45, 10.297, 23.744], [5.55, 10.302, 18.584], [8.008, 10.296, 23.695], [8.05, 8.545, 21.738], [5.524, 1.543, 21.927], [6.553, 5.254, 18.118], [2.759, 10.293, 23.692], [1.034, 6.679, 15.733], [1.595, 6.791, 19.99], [2.803, 1.548, 21.737], [9.432, 10.466, 19.46], [2.801, 8.547, 21.732], [6.88, 1.3, 18.042], [5.2, 10.292, 23.742], [5.198, 6.79, 23.744], [4.053, 3.432, 19.328], [5.582, 7.006, 17.7], [1.389, 10.298, 22.219], [0.402, 10.069, 17.898], [8.052, 5.044, 21.74], [10.449, 6.794, 23.746], [9.404, 3.311, 20.072], [8.007, 6.798, 23.695], [4.18, 10.273, 20.035], [6.642, 3.292, 22.22], [8.258, 1.608, 19.565], [1.392, 3.298, 22.221], [9.779, 8.119, 18.387], [6.815, 8.676, 18.231], [8.053, 1.547, 21.739], [9.339, 2.293, 17.808], [8.01, 3.296, 23.696], [2.912, 1.522, 19.581], [4.051, 8.541, 23.318], [9.302, 8.545, 23.323], [0.286, 3.422, 18.634], [6.638, 6.792, 22.22], [9.305, 5.044, 23.324], [2.757, 6.797, 23.688], [4.056, 1.542, 23.32], [1.766, 8.325, 17.942], [7.277, 6.668, 14.346], [6.64, 10.293, 22.22], [0.273, 8.547, 21.933], [9.647, 5.27, 18.391], [6.938, 10.349, 20.147], [3.939, 6.284, 16.764], [7.196, 8.389, 13.431], [9.305, 1.547, 23.324], [3.009, 8.518, 19.601], [0.275, 1.551, 21.933], [2.802, 5.042, 21.735], [1.387, 6.796, 22.216], [6.222, 7.658, 15.861], [1.666, 10.226, 19.879], [0.273, 5.046, 21.931], [6.109, 9.702, 14.698], [9.454, 10.427, 16.603], [5.723, 3.157, 17.852], [1.701, 4.891, 18.06], [2.335, 3.185, 14.826], [6.381, 3.141, 14.595], [9.164, 6.261, 14.775], [5.808, 5.14, 14.575], [0.717, 4.817, 13.74], [4.197, 1.282, 17.979], [7.182, 1.096, 14.891], [8.397, 9.128, 10.953], [3.685, 5.124, 15.011], [4.249, 6.738, 19.518], [10.283, 2.421, 14.668], [3.046, 5.11, 19.64], [4.688, 9.432, 12.825], [2.982, 8.476, 15.988], [6.354, 9.178, 11.186], [4.219, 10.22, 15.543], [2.975, 1.403, 16.104]]}, "structure_after_r2SCAN": {"cell_angstrom": [10.5, 10.5, 29.0], "elements": "O O O O O Si Si Si Si O Si Si O O O O O O O O Si Si O O Si Si O O O O Si O O Si Si O O Si O O Si Si Si Si O Si O O O O O O Si Si O O O Si O O O O O Si O O O O O Si O O Hf O Hf Hf Hf Hf O O O O O O O O O O O Hf O O O O O O O O O O O O O O Hf Hf Hf O O O O O Hf Hf Hf O O O O O Hf Hf Hf Hf Hf Hf O Hf O Hf Hf O O O O O Hf Hf O O Hf O O O Gd O Gd O O Zr O O O O O O Gd O O Zr O Gd Gd O Gd", "tags": "011010011110010011100101011000111100001111111011100001110000000000111001221111211121211221222121121212211212212121211212122122221122111121222112111111111111111111111", "positions_angstrom": [[1.5, 6.109, 8.585], [8.659, 1.035, 11.896], [0.421, 9.843, 11.651], [9.453, 1.032, 5.258], [0.594, 7.53, 12.989], [4.208, 8.184, 6.264], [9.647, 2.476, 6.053], [1.008, 8.3, 11.604], [0.33, 6.46, 14.192], [3.734, 6.098, 9.911], [8.043, 4.746, 9.44], [3.072, 6.487, 8.452], [7.533, 4.379, 7.955], [8.242, 3.342, 10.27], [8.498, 3.562, 5.64], [2.8, 2.696, 7.578], [2.038, 1.542, 9.798], [6.904, 2.914, 12.46], [3.986, 1.707, 11.331], [9.347, 2.106, 7.616], [7.524, 4.675, 6.368], [7.672, 2.198, 11.274], [7.769, 8.031, 7.697], [3.666, 7.36, 13.863], [6.704, 9.218, 7.727], [0.047, 6.692, 8.948], [5.927, 9.037, 9.119], [3.265, 4.152, 5.493], [8.193, 6.123, 5.984], [9.105, 8.671, 5.457], [2.451, 2.35, 11.152], [1.81, 10.418, 15.988], [9.566, 0.683, 9.661], [4.06, 4.573, 10.399], [9.963, 10.041, 5.77], [0.976, 9.902, 5.25], [5.645, 8.907, 6.542], [2.952, 1.328, 8.442], [4.894, 3.369, 9.586], [1.441, 2.44, 12.426], [6.167, 5.89, 11.536], [4.034, 8.123, 12.473], [9.482, 10.345, 11.04], [1.045, 3.372, 13.772], [9.439, 5.583, 9.406], [2.338, 2.895, 6.021], [4.899, 3.25, 15.51], [5.302, 7.316, 11.664], [6.827, 5.654, 10.071], [3.351, 7.867, 7.617], [0.69, 3.065, 5.889], [9.98, 10.101, 7.392], [4.397, 5.188, 6.131], [4.988, 1.777, 9.997], [6.481, 1.289, 10.46], [7.393, 5.823, 12.541], [5.934, 4.643, 5.928], [2.359, 10.478, 5.866], [3.961, 5.355, 7.7], [3.424, 9.337, 5.444], [2.252, 0.192, 7.498], [2.692, 1.472, 5.271], [4.458, 0.77, 8.706], [8.807, 7.499, 6.59], [10.143, 7.243, 7.453], [4.354, 6.725, 5.517], [0.403, 7.63, 10.247], [4.945, 4.815, 11.764], [2.639, 3.926, 10.792], [9.003, 0.622, 8.174], [7.481, 0.161, 7.744], [2.658, 8.318, 11.594], [4.363, 5.336, 22.987], [5.513, 3.586, 23.412], [8.524, 9.009, 19.298], [8.303, 5.253, 19.3], [0.869, 6.906, 17.649], [8.942, 1.888, 15.769], [10.763, 3.595, 23.416], [7.762, 3.653, 15.861], [4.561, 9.045, 17.676], [1.948, 3.55, 19.841], [3.071, 3.593, 23.363], [1.744, 1.964, 17.809], [5.834, 5.337, 21.598], [7.175, 3.55, 19.662], [7.684, 7.133, 19.782], [5.832, 8.838, 21.596], [10.76, 10.594, 23.411], [5.82, 10.598, 18.276], [8.318, 10.593, 23.362], [8.36, 8.842, 21.404], [5.834, 1.84, 21.593], [6.854, 5.554, 17.868], [3.068, 10.59, 23.359], [1.252, 6.823, 15.553], [1.882, 7.049, 19.677], [3.112, 1.845, 21.404], [9.708, 10.749, 19.192], [3.11, 8.844, 21.399], [7.204, 1.557, 17.697], [5.51, 10.589, 23.409], [5.508, 7.087, 23.411], [4.341, 3.72, 19.071], [5.843, 7.286, 17.566], [1.698, 10.595, 21.886], [0.633, 10.306, 17.633], [8.361, 5.341, 21.406], [10.759, 7.091, 23.412], [9.709, 3.593, 19.812], [8.316, 7.095, 23.362], [4.468, 10.577, 19.738], [6.952, 3.589, 21.886], [8.554, 1.902, 19.274], [1.702, 3.595, 21.888], [10.056, 8.398, 18.137], [7.088, 8.984, 17.939], [8.363, 1.844, 21.405], [9.602, 2.59, 17.576], [8.32, 3.592, 23.363], [3.202, 1.829, 19.286], [4.361, 8.838, 22.984], [9.611, 8.842, 22.99], [0.567, 3.7, 18.364], [6.948, 7.089, 21.887], [9.614, 5.341, 22.99], [3.067, 7.094, 23.355], [4.366, 1.839, 22.987], [2.027, 8.594, 17.691], [7.428, 6.865, 14.253], [6.949, 10.59, 21.886], [0.583, 8.844, 21.6], [9.934, 5.552, 18.141], [7.215, 10.661, 19.826], [4.186, 6.421, 16.8], [7.378, 8.515, 13.26], [9.615, 1.844, 22.991], [3.297, 8.836, 19.317], [0.584, 1.848, 21.6], [3.112, 5.339, 21.402], [1.697, 7.093, 21.883], [6.345, 7.912, 15.681], [1.956, 10.515, 19.598], [0.582, 5.343, 21.598], [6.334, 9.956, 14.495], [9.633, 10.66, 16.409], [6.007, 3.452, 17.532], [1.956, 5.144, 17.755], [2.418, 3.432, 14.642], [6.546, 3.453, 14.352], [9.31, 6.502, 14.719], [5.929, 5.424, 14.556], [0.724, 4.982, 13.565], [4.483, 1.584, 17.711], [7.308, 1.394, 14.715], [8.57, 9.081, 10.796], [3.778, 5.328, 14.962], [4.569, 7.095, 19.363], [10.345, 2.628, 14.551], [3.37, 5.43, 19.272], [4.807, 9.525, 12.722], [3.231, 8.738, 15.751], [6.506, 9.278, 11.093], [4.465, 10.488, 15.387], [3.15, 1.667, 15.862]]}, "run_times": ["melt and quench of 2 cells with the learned potential PET-MAD, 64 runs (165 atoms): 2,067 to 12,737 s each on 4 vCPUs (AMD EPYC, Intel Xeon).", "r²SCAN relaxation in VASP, 128 runs (165 atoms): 1,001 to 4,158 s each on 16 vCPUs (AMD EPYC, Intel Xeon).", "HSE06 single point in VASP, 4 runs (165 atoms): 1,374 to 1,859 s each on 16 vCPUs (AMD EPYC, Intel Xeon)."]}